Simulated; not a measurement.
{"formula": "Cr2S3", "space_group": "P-31c", "property": "magnetic ordering temperature, exchange couplings and magnons", "method": {"name": "r²SCAN fit to collinear orders' energies, with a classical Monte Carlo", "program": "The DFT code and UppASD 6.0.2", "known_error": "On insulators in our tests, it came within a quarter of the measured ordering temperature for 8 of 17, and was mostly too high."}, "notes": ["These values belong to the calculated collinear order, which may well not be the real one, and another order would have others.", "The couplings are from the energies of collinear orders, with the relaxed crystal held. 24 runs were made, in cells of up to 40 atoms. The k-meshes have 30 to 75 points. The order's distortion, which is averaged out of the structure, is left out of these runs too. It lowers the calculated order, so the model can understate that order's stability and its ordering temperature.", "The model leaves out anisotropy, which can hold a collinear order against a small gain.", "The Curie–Weiss temperature is much rougher than an ordering temperature, and can have the wrong sign where couplings compete.", "A coupling's neighbours are the number of such pairs that an atom of its first site has, on average.", "With the same couplings, quantum spins S would have mean-field and Curie–Weiss temperatures (S + 1)/S times as large as these classical ones.", "For Cr, Mn, Fe and Ni, r²SCAN's couplings are about 1.2 to 2.2 times too strong (judging by Alaei et al., arXiv:2504.15764). Classical spins order too low, which partly hides that in the temperature.", "An element's sites are numbered as they come in the structure.", "The remaining notes are on the crystal's structure and ground state.", "r²SCAN can choose the wrong magnetic order, or give one to a crystal that really has none."], "caution": "Some of these results are doubtful; see the notes after them.", "values": {"curie_temperature_K": null, "mean_field_temperature_K": null, "curie_weiss_temperature_K": -86, "model_keeps_the_order": false, "magnon_bandwidth_meV": null, "mean_spins_with_what_they_induce_μB": {"Cr1": 3.0, "Cr2": 3.0, "Cr3": 3.0}, "chief_couplings": [{"pair": "Cr2–Cr3", "distance_Å": 2.96, "neighbours": 2, "spins": "half opposed", "J_meV": -12.4}, {"pair": "Cr2–Cr3", "distance_Å": 4.35, "neighbours": 6, "spins": "half opposed", "J_meV": 3.9}, {"pair": "Cr2–Cr3", "distance_Å": 6.65, "neighbours": 6, "spins": "half opposed", "J_meV": -1.9}, {"pair": "Cr1–Cr3", "distance_Å": 3.44, "neighbours": 6, "spins": "opposed", "J_meV": -6.8}, {"pair": "Cr1–Cr3", "distance_Å": 6.48, "neighbours": 6, "spins": "parallel", "J_meV": 0.34}, {"pair": "Cr3–Cr3", "distance_Å": 3.45, "neighbours": 3, "spins": "parallel", "J_meV": 2.9}, {"pair": "Cr3–Cr3", "distance_Å": 5.35, "neighbours": 1, "spins": "opposed", "J_meV": -2.6}, {"pair": "Cr1–Cr1", "distance_Å": 5.63, "neighbours": 2, "spins": "opposed", "J_meV": -1.8}, {"pair": "Cr2–Cr2", "distance_Å": 6.6, "neighbours": 6, "spins": "parallel", "J_meV": 0.9}]}, "measured": ["Measured: Curie-Weiss temperature -525 K (trigonal, fitted over 210-1100 K)."], "structure": {"cell": {"a": 5.953, "c": 11.265}, "sites": [["Cr", "2b", 0, 0, 0], ["Cr", "2c", "1/3", "2/3", 0.25], ["Cr", "4f", "1/3", "2/3", 0.5127], ["S", "12i", 0.0158, 0.343, 0.1193]], "relaxed_in": "r²SCAN", "starting_structure": "a calculated one from the Materials Project"}, "ground_state": {"method": "r²SCAN", "program": "dft", "energy_above_hull_meV_per_atom": 0, "magnetic_order": "ferrimagnetic", "kind_of_order_is_decided_in_this_method": false}, "notes_on_the_results": {"notes": ["They are fitted to E = −Σ J e·e over pairs of unit vectors, so a positive J favours parallel spins. There are 16 couplings, out to 6.7 Å, which take in those of longer bonds. Of the couplings, 7 are too small to tell from none, and taken as none. The fit has no separate term for one bond within that reach. The fit misses the energies by 0.70 meV per spin, where those energies span 34 meV per spin. With only 7 of the couplings it misses by 1.8, so the others may be standing in for something else, and the results are rough.", "All of one atom's couplings add up to: Cr1 +46.2, Cr2 +5.57, Cr3 +32.5 meV. In such a sum each counts as positive where it favours this order. In the model, parallel spins lie 26 meV per spin above this order, with the structure held.", "Cooled in UppASD, the model ends in a spiral or canted state, 4.3 meV per spin below this order. That gain is 22.6% of the cooled state's energy. In that state the Cr2–Cr3 pairs at 2.96 Å that are parallel in this order have a mean cosine of −0.85, and the Cr2–Cr3 pairs at 4.35 Å that are opposed in this order have a mean cosine of +0.22.", "In a classical Monte Carlo (UppASD) the cooled state orders at 90 K, against 148 K in mean field. Since that state isn't the collinear order that was calculated, neither of its temperatures is given as a value. In a ferrimagnet the Curie–Weiss temperature describes only the susceptibility far above the transition, and says little about the transition itself.", "The remaining notes are on the crystal's structure and ground state.", "The magnetic order is undecided, since the lowest states are too close to rank with confidence.", "In its magnetic order, a distortion shifts atoms by up to 0.04 Å, which is averaged out in the structure that is given.", "Without a U, the gap in r²SCAN of a compound with moments on an open d shell can be several times too narrow."]}, "run_times": {"this_property": ["r²SCAN single point, 24 runs (spin-polarised): from 7 s (20 atoms, 75 k-points) to 89 s (40 atoms, 36 k-points) on 16 vCPUs (AMD EPYC), summing to 10 min.", "UppASD, classical Heisenberg Monte Carlo temperature scan with the model's ground state (8 spins and 68 couplings per cell, supercells of some thousands of spins): 28 s on 16 vCPUs (AMD EPYC).", "Together these used 2.9 vCPU-hours."]}}